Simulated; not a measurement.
{"title": "Ligand exchange on a hydrogen-ended face, on Si(100)-(2×1), with one H on each dimer atom: FeCp₂ binds at Si–H and loses Cp as CpH", "sort": "ligand exchange on a hydrogen-ended face", "process": "Steps of this sort occur in a precursor's half-cycle of atomic layer deposition. These molecules and this surface are one of many combinations that were calculated for comparison, and need not be a working process.", "equation": "Si–H* + FeCp₂ → Si–Fe(C₅H₅)* + CpH", "notation": "A star marks what is bound to the surface. Cp is cyclopentadienyl.", "surface": "Si(100)-(2×1), with one H on each dimer atom", "molecules": ["FeCp₂, bis(cyclopentadienyl)iron", "CpH, cyclopentadiene"], "series": [{"series": "on several surfaces: FeCp₂ binds at X–H and loses Cp as CpH", "what_changes": "the surface", "here": "Si(100)-(2×1), with one H on each dimer atom"}, {"series": "on Si(100)-(2×1), with one H on each dimer atom: M(C₅H₅)₂ binds at Si–H and loses Cp as CpH", "what_changes": "the central atom M", "here": "Fe"}, {"series": "on Si(100)-(2×1), with one H on each dimer atom: FeL₂ binds at Si–H and loses L as HL", "what_changes": "the ligand L", "here": "Cp"}], "method": {"slab": "The slab was cut from the bulk crystal, with 7 atomic layers and an H-capped back. The lowest 2 layers and their H are held. The cell has r²SCAN+rVV10's own lattice constants. This is the flat monohydride, whereas a wafer that was last cleaned in HF is rougher and richer in H. For this record DFT relaxed all but the 32 held atoms of the slab's 80 (Si₅₆H₂₄), in a periodic cell of 10.87 by 10.87 Å at 90° (1.18 nm²) that is 27.5 Å high.", "dft": "Plane-wave PAW DFT in our DFT code, with a cutoff of 510 eV (around which the plane waves fade out), a 2×2 mesh of k-points shifted from Γ by 0.5 and 0.5 of a step, Gaussian smearing of 0.01 eV and a dipole correction. Each gas is one molecule in a box, at the same cutoff. Structures were converged on r²SCAN+rVV10's own forces, to 0.03 eV/Å unless a doubt says otherwise, by our optimiser, in which a learned potential only chooses the next point. Each energy is then a single point with a search for lower electronic states, magnetic ones included. The values in HSE06-D3(BJ), rev-vdW-DF2, RPBE and ωB97M-V are such single points on r²SCAN+rVV10's structures, and not those methods' own minima or saddles. RPBE has no dispersion term, so can put a state that dispersion binds, as it does a large adsorbed molecule, far too high.", "search": "Paths were searched with the potential PET-MAD (PET-MAD-S 1.6, learned from r²SCAN without spin), with D3(BJ) added. From 2 choices of reacting atoms it relaxed 264 poses with the bonds half made, tried to climb from 33 of them to saddles, and drove the bonds from 20 other starts, and found 14 paths, repeats included. A second learned potential made 170 further searches for saddles and relaxed 200 poses of the adsorbed gas. The path that is given began as the second potential's proposal. 5 of the lowest paths were then tried in DFT. The record gives one that runs downhill from the gas if there is one, and otherwise the lowest, preferring those without side reactions. Each saddle has a negative curvature in DFT, and was followed down on both sides. A lower path, or another reaction altogether, may exist. Any barrier between the gas and the path's start wasn't searched for in DFT.", "clusters": "A value “on a cluster” is the slab's in HSE06-D3(BJ), plus the named method's less HSE06-D3(BJ)'s on C10H24FeSi9, which is cut from each structure around the reacting atoms, with H on its 12 cut bonds. A gas is its own cluster. Those runs are our DFT code's, all-electron and scalar-relativistic, with the functionals in x2c-TZVPPall with added diffuse functions, and with no counterpoise correction. Whatever the cluster leaves out, such as most of a molecule's binding by dispersion, stays the hybrid's. As a test of the cut, the change from r²SCAN+rVV10 to HSE06-D3(BJ) in the barrier differs by 0.04 eV between cluster and slab, or 2% of that value.", "zero_point_terms": "They are harmonic, from the vibrations of 17 atoms at and around the reacting bonds, with all the others held. Each is for r²SCAN+rVV10's own states, and needn't suit a method whose value is between others. None is given for a value whose free molecule isn't wholly among those atoms.", "warnings": "The optimiser's points go through the program's interface for dynamics, which can warn of a trajectory's energy whenever the search jumps to an unrelated structure. A real change of electronic state at a given structure shows against its single point, and is then listed as a doubt."}, "known_errors": ["This sort of step hasn't been checked against measurements. Where 17 of our saddles' energies from the gas were set against experiments, mostly for small molecules on silicon and metals, r²SCAN+rVV10 was off by 0.38 eV on average (70% of their mean size), and too low in 16. On the same structures the error was 0.30 eV (55%) in rev-vdW-DF2, 0.28 eV (51%) in RPBE.", "In 97 random steps of this kind, searched with one potential, a second search with twice the tries found a path more than 0.1 eV lower, or one with no barrier, in 16, where barriers averaged 0.9 eV. Three slower ones hadn't ended, and neither search can find a mechanism that wasn't among its routes.", "On our structures, mostly of non-metals, VASP's single points repeated 133 of r²SCAN+rVV10's barriers to 0.008 eV on average (1% of their mean size), and 159 reaction energies to 0.012 eV (1%). A finer k-mesh moved such values by under 0.01 eV on average (under 1%), and by 0.17 eV at most.", "Energies are electronic ones, extrapolated to no smearing, with no zero-point, thermal or entropy terms and no spin–orbit coupling. They hold for this slab and coverage, and the slab's size wasn't varied for this case."], "doubts": ["Some of these results are doubtful; see the notes after them."], "reacting_bonds": {"site_and_mechanism": "at a SiH bonded to three Si, with that group's own hydrogen", "bonds_to_form": ["H79–C92", "Fe81–Si55"], "bonds_to_break": ["Si55–H79"], "bonds_free_to_break_or_stay": ["Fe81–C92", "Fe81–C93", "Fe81–C94", "Fe81–C95", "Fe81–C96"]}, "outcome": "Two saddles were found on the path. The path's largest rise is from the adsorbed complex to the products apart.", "values": [{"quantity": "barrier", "definition": "The energy of saddle 2 less that of the adsorbed complex. It's the path's largest rise from a minimum to a later saddle. The path itself starts 0.04 eV above the latter, and no barrier between those two was calculated.", "eV": {"r²SCAN+rVV10": 2.09, "HSE06-D3(BJ)": 2.16, "rev-vdW-DF2": 1.95, "RPBE": 2.66, "ωB97M-V on a cluster": 2.36}, "agreement": "The slab's 3 methods with dispersion span 0.21 eV, or 10% of r²SCAN+rVV10's value.", "zero_point_term_to_add_eV": {"r²SCAN+rVV10": -0.06}}, {"quantity": "saddle's energy from the gas", "definition": "The energy of saddle 2 less that of the reactants apart. It's negative where the saddle lies below the gas's level.", "eV": {"r²SCAN+rVV10": 1.57, "HSE06-D3(BJ)": 1.55, "rev-vdW-DF2": 1.44, "RPBE": 2.97, "ωB97M-V on a cluster": 1.77}, "agreement": "The slab's 3 methods with dispersion agree on the sign, and span 0.13 eV, or 8% of r²SCAN+rVV10's value. RPBE, without dispersion, has the same sign as r²SCAN+rVV10."}, {"quantity": "reverse barrier, out of an earlier well", "definition": "The energy of saddle 1 less that of intermediate 1. It's the largest such rise on the way back from the path's end. In HSE06-D3(BJ), RPBE and ωB97M-V on a cluster, another of the path's saddles or minima gives a larger value, which is the one given. Intermediate 1 comes before the step's own change is complete, and from the path's end back to it the largest rise is only 0.12 eV in r²SCAN+rVV10.", "eV": {"r²SCAN+rVV10": 0.15, "HSE06-D3(BJ)": 0.17, "rev-vdW-DF2": 0.17, "RPBE": 0.16, "ωB97M-V on a cluster": 0.21}, "agreement": "The slab's 3 methods with dispersion span 0.02 eV, or 13% of r²SCAN+rVV10's value.", "zero_point_term_to_add_eV": {"r²SCAN+rVV10": -0.01}}, {"quantity": "largest rise", "definition": "Each method's own largest rise from one state to a later one, between the reactants and the products, among the states that it calculated. In r²SCAN+rVV10 it's from the adsorbed complex to the products apart.", "eV": {"r²SCAN+rVV10": 2.2, "HSE06-D3(BJ)": 2.16, "rev-vdW-DF2": 2.41, "RPBE": 2.97, "ωB97M-V on a cluster": null}, "agreement": "The slab's 3 methods with dispersion span 0.25 eV, or 11% of r²SCAN+rVV10's value.", "zero_point_term_to_add_eV": {"r²SCAN+rVV10": -0.01}}, {"quantity": "adsorption energy", "definition": "The energy of the adsorbed complex less that of the reactants apart. It's negative where the gas binds, before it reacts. Only places near the reacting sites were searched.", "eV": {"r²SCAN+rVV10": -0.52, "HSE06-D3(BJ)": -0.61, "rev-vdW-DF2": -0.5, "RPBE": 0.31, "ωB97M-V on a cluster": -0.59}, "agreement": "The slab's 3 methods with dispersion agree on the sign, and span 0.11 eV, or 21% of r²SCAN+rVV10's value. RPBE, without dispersion, has the opposite sign to r²SCAN+rVV10."}, {"quantity": "reaction energy", "definition": "The energy of the products apart less that of the reactants apart. It's negative where the step releases energy. The surface after was relaxed from this path's end, and may not be in its lowest form.", "eV": {"r²SCAN+rVV10": 1.68, "HSE06-D3(BJ)": 1.37, "rev-vdW-DF2": 1.91, "RPBE": 1.87, "ωB97M-V on a cluster": null}, "agreement": "The slab's 3 methods with dispersion agree on the sign, and span 0.54 eV, or 32% of r²SCAN+rVV10's value. RPBE, without dispersion, has the same sign as r²SCAN+rVV10."}, {"quantity": "reaction energy before anything leaves", "definition": "The energy of the path's end less that of the reactants apart.", "eV": {"r²SCAN+rVV10": 1.45, "HSE06-D3(BJ)": 1.38, "rev-vdW-DF2": 1.34, "RPBE": 2.81, "ωB97M-V on a cluster": 1.56}, "agreement": "The slab's 3 methods with dispersion agree on the sign, and span 0.11 eV, or 8% of r²SCAN+rVV10's value. RPBE, without dispersion, has the same sign as r²SCAN+rVV10."}, {"quantity": "desorption energy of what leaves"}], "rate_constants": {"about": "log₁₀ of rates in s⁻¹ over one saddle at one site, by harmonic transition-state theory. Each takes its method's energies, and r²SCAN+rVV10's quantum vibrations of the atoms that the zero-point terms cover, with those under 50 cm⁻¹ raised to that. The spread is that of the methods with dispersion. It isn't the whole error, since tunnelling, other paths, anharmonic motion and the other atoms' entropy are left out. None is given where a barrier is too low for the theory, or from a molecule that the method binds by under 3kT. They haven't been checked against measurements, and aren't rates of growth or etching.", "tables": [{"of": "From the adsorbed complex over saddle 2. The molecule can desorb instead, so this doesn't rank gases by how readily they react. The products lie above this saddle, so the whole step can be far slower.", "rates": [{"celsius": 100, "log10_per_second": {"r²SCAN+rVV10": -14.5, "HSE06-D3(BJ)": -15.5, "rev-vdW-DF2": -12.6, "RPBE": null, "ωB97M-V on a cluster": -18.2}, "spread_in_decades": 5.6}, {"celsius": 200, "log10_per_second": {"r²SCAN+rVV10": -8.7, "HSE06-D3(BJ)": -9.4, "rev-vdW-DF2": -7.1, "RPBE": null, "ωB97M-V on a cluster": -11.5}, "spread_in_decades": 4.4}, {"celsius": 300, "log10_per_second": {"r²SCAN+rVV10": -4.8, "HSE06-D3(BJ)": -5.4, "rev-vdW-DF2": -3.5, "RPBE": null, "ωB97M-V on a cluster": -7.2}, "spread_in_decades": 3.7}, {"celsius": 400, "log10_per_second": {"r²SCAN+rVV10": -2.1, "HSE06-D3(BJ)": -2.7, "rev-vdW-DF2": -1.0, "RPBE": null, "ωB97M-V on a cluster": -4.1}, "spread_in_decades": 3.1}]}, {"of": "Backwards from intermediate 1 over saddle 1. In HSE06-D3(BJ), RPBE and ωB97M-V on a cluster another saddle or minimum gives a larger rise, so there the step is probably slower.", "rates": [{"celsius": 100, "log10_per_second": {"r²SCAN+rVV10": 10.6, "HSE06-D3(BJ)": null, "rev-vdW-DF2": 10.4, "RPBE": null, "ωB97M-V on a cluster": null}}, {"celsius": 200, "log10_per_second": {"r²SCAN+rVV10": 11.1, "HSE06-D3(BJ)": null, "rev-vdW-DF2": 10.9, "RPBE": null, "ωB97M-V on a cluster": null}}, {"celsius": 300, "log10_per_second": {"r²SCAN+rVV10": 11.3, "HSE06-D3(BJ)": null, "rev-vdW-DF2": 11.2, "RPBE": null, "ωB97M-V on a cluster": null}}, {"celsius": 400, "log10_per_second": {"r²SCAN+rVV10": 11.5, "HSE06-D3(BJ)": null, "rev-vdW-DF2": 11.4, "RPBE": null, "ωB97M-V on a cluster": null}}]}]}, "notes": ["A separate search over sites and conformers found no product of this equation alone that lies more than 0.05 eV below this path's.", "ωB97M-V on a cluster gave no energy for the surface after the step. A closed shell or a doublet on the cluster can't stand for the slab's spin."], "states": {"about": "All of these are r²SCAN+rVV10's, unless a key names another method. An atom's number is its place in the cell, and a bonded neighbour is any atom within about 1.3 times the sum of the covalent radii, which at a saddle can be a mere contact. Energies count from the surface before the step, with any arriving gas far away. An imaginary wavenumber is from DFT's curvature along a direction that the optimiser's model gave, so its size is a lower limit. Stiff vibrations are the harmonic ones above 1300 cm⁻¹, of the atoms around the reacting bonds alone. Bader's charges are left out where their basins were doubtful, and on a slab with covalent bonds between like atoms, where their signs can mislead. Löwdin's are on another scale, and are too positive by the electrons that their orbitals miss, as their mean shows. Atoms' moments are Hirshfeld's. A slab's gap and edges are those of the whole thin slab at its k-points, surface states and underside included, so they aren't the material's own. Those points omit Γ, so they can overstate even the slab's gap, and serve only to compare states. Where a molecule has no bound empty level, its LUMO is a state of its box. The dipole is the whole cell's, and is positive where its positive end is on top.", "in_order": [{"state": "the surface before the step", "is": "a minimum", "lengths_Å": {"Si55–H79": 1.49}, "stiff_vibrations_per_cm": [2155, 2161], "bonded_neighbours_Å": {"Si55": "H79 1.49, Si42 2.36, Si47 2.36, Si54 2.41", "H79": "Si55 1.49"}, "loewdin_charges_e": {"Si55": 0.15, "H79": -0.04, "mean of all atoms": 0.04}, "gap_eV": {"r²SCAN+rVV10": 1.69, "HSE06-D3(BJ)": 2.12}, "band_edges_from_the_vacuum_eV": {"r²SCAN+rVV10": {"highest_filled": -5.24, "lowest_empty": -3.56}, "HSE06-D3(BJ)": {"highest_filled": -5.49, "lowest_empty": -3.37}}, "dipole_e_Å": 0.04}, {"state": "the arriving gas", "is": "a molecule of FeC₁₀H₁₀", "lengths_Å": {"Fe81–C92": 2.03, "Fe81–C93": 2.03, "Fe81–C94": 2.03, "Fe81–C95": 2.03, "Fe81–C96": 2.03}, "bonded_neighbours_Å": {"Fe81": "10 C at 2.03 to 2.03", "C92": "H97 1.08, C93 1.43, C96 1.43, Fe81 2.03", "C93": "H98 1.08, C92 1.43, C94 1.43, Fe81 2.03", "C94": "H99 1.08, C93 1.43, C95 1.43, Fe81 2.03", "C95": "H100 1.08, C94 1.43, C96 1.43, Fe81 2.03", "C96": "H101 1.08, C92 1.43, C95 1.43, Fe81 2.03"}, "loewdin_charges_e": {"Fe81": 0.83, "C92": -0.21, "C93": -0.21, "C94": -0.21, "C95": -0.21, "C96": -0.21, "mean of all atoms": 0.04}, "homo_lumo_gap_eV": {"r²SCAN+rVV10": 3.41, "HSE06-D3(BJ)": 5.03}}, {"state": "the adsorbed complex", "is": "a minimum off the path, the lowest that was found with the gas whole, which may lie at another site", "energy_eV": -0.52, "lengths_Å": {"Fe81–C92": 2.03, "Fe81–C93": 2.03, "Fe81–C94": 2.03, "Fe81–C95": 2.03, "Fe81–C96": 2.03, "H100–H76": 2.44, "C95–H76": 2.88}, "bonded_neighbours_Å": {"H76": "Si52 1.49", "Fe81": "10 C at 2.03 to 2.03", "C92": "H97 1.08, C93 1.43, C96 1.43, Fe81 2.03", "C93": "H98 1.08, C92 1.43, C94 1.43, Fe81 2.03", "C94": "H99 1.08, C95 1.43, C93 1.43, Fe81 2.03", "C95": "H100 1.08, C94 1.43, C96 1.43, Fe81 2.03", "C96": "H101 1.08, C92 1.43, C95 1.43, Fe81 2.03", "H100": "C95 1.08"}, "loewdin_charges_e": {"H76": -0.06, "Fe81": 0.83, "C92": -0.2, "C93": -0.2, "C94": -0.2, "C95": -0.2, "C96": -0.2, "H100": 0.21, "mean of all atoms": 0.04}, "gap_eV": {"r²SCAN+rVV10": 1.07, "HSE06-D3(BJ)": 2.11}, "dipole_e_Å": 0.17}, {"state": "the path's start", "is": "a minimum", "energy_eV": -0.48, "lengths_Å": {"H79–C92": 4.28, "Fe81–Si55": 4.66, "Si55–H79": 1.49, "Fe81–C92": 2.03, "Fe81–C93": 2.03, "Fe81–C94": 2.03, "Fe81–C95": 2.03, "Fe81–C96": 2.03}}, {"state": "saddle 1", "is": "a saddle", "energy_eV": 1.47, "lengths_Å": {"H79–C92": 2.72, "Fe81–Si55": 2.84, "Si55–H79": 1.58, "Fe81–C92": 2.2, "Fe81–C93": 2.72, "Fe81–C94": 2.71, "Fe81–C95": 2.19, "Fe81–C96": 2.02}, "angles_deg": {"Si55–H79–C92": 145, "Fe81–C92–H79": 39, "H79–Si55–Fe81": 33, "C92–Fe81–Si55": 109, "C93–Fe81–Si55": 80, "C94–Fe81–Si55": 75, "C95–Fe81–Si55": 99, "C96–Fe81–Si55": 131}, "imaginary_wavenumber_per_cm": 113, "bonded_neighbours_Å": {"Si55": "H79 1.58, Si47 2.40, Si42 2.40, Si54 2.41, Fe81 2.84", "H79": "Si55 1.58, Fe81 1.73", "Fe81": "H79 1.73, 8 C at 2.02 to 2.20, Si55 2.84", "C92": "H97 1.08, C96 1.42, C93 1.44, Fe81 2.20", "C93": "H98 1.08, C94 1.38, C92 1.44", "C94": "H99 1.08, C93 1.38, C95 1.44", "C95": "H100 1.08, C96 1.42, C94 1.44, Fe81 2.19", "C96": "H101 1.08, C92 1.42, C95 1.42, Fe81 2.02"}, "loewdin_charges_e": {"Si55": 0.14, "H79": -0.1, "Fe81": 0.85, "C92": -0.23, "C93": -0.17, "C94": -0.17, "C95": -0.24, "C96": -0.2, "mean of all atoms": 0.04}, "gap_eV": {"r²SCAN+rVV10": 0.97, "HSE06-D3(BJ)": 1.76}, "dipole_e_Å": 0.29}, {"state": "intermediate 1", "is": "a minimum", "energy_eV": 1.32, "lengths_Å": {"H79–C92": 2.4, "Fe81–Si55": 2.41, "Si55–H79": 1.74, "Fe81–C92": 2.3, "Fe81–C93": 2.96, "Fe81–C94": 2.94, "Fe81–C95": 2.26, "Fe81–C96": 2.02}, "bonded_neighbours_Å": {"Si55": "H79 1.74, Fe81 2.41, Si47 2.43, Si42 2.43, Si54 2.44", "H79": "Fe81 1.56, Si55 1.74", "Fe81": "H79 1.56, 8 C at 2.02 to 2.30, Si55 2.41", "C92": "H97 1.08, C96 1.42, C93 1.45, Fe81 2.30", "C93": "H98 1.08, C94 1.36, C92 1.45", "C94": "H99 1.08, C93 1.36, C95 1.45", "C95": "H100 1.08, C96 1.42, C94 1.45, Fe81 2.26", "C96": "H101 1.08, C92 1.42, C95 1.42, Fe81 2.02"}, "loewdin_charges_e": {"Si55": 0.11, "H79": -0.07, "Fe81": 0.8, "C92": -0.19, "C93": -0.17, "C94": -0.15, "C95": -0.24, "C96": -0.2, "mean of all atoms": 0.04}, "gap_eV": {"r²SCAN+rVV10": 1.53, "HSE06-D3(BJ)": 2.09}, "dipole_e_Å": 0.43, "other_bonds_since_the_reactants": "H79–Fe81 formed"}, {"state": "saddle 2", "is": "a saddle", "energy_eV": 1.57, "lengths_Å": {"H79–C92": 1.59, "Fe81–Si55": 2.36, "Si55–H79": 2.28, "Fe81–C92": 2.24, "Fe81–C93": 3.06, "Fe81–C94": 3.01, "Fe81–C95": 2.25, "Fe81–C96": 1.95}, "angles_deg": {"Si55–H79–C92": 136, "Fe81–C92–H79": 44, "H79–Si55–Fe81": 39, "C92–Fe81–Si55": 103, "C93–Fe81–Si55": 80, "C94–Fe81–Si55": 77, "C95–Fe81–Si55": 96, "C96–Fe81–Si55": 127}, "imaginary_wavenumber_per_cm": 738, "bonded_neighbours_Å": {"Si55": "Fe81 2.36, Si42 2.42, Si47 2.43, Si54 2.45", "H79": "Fe81 1.56", "Fe81": "H79 1.56, 8 C at 1.95 to 2.25, Si55 2.36", "C92": "H97 1.08, C96 1.45, C93 1.47, Fe81 2.24", "C93": "H98 1.08, C94 1.35, C92 1.47", "C94": "H99 1.08, C93 1.35, C95 1.46", "C95": "H100 1.08, C96 1.42, C94 1.46, Fe81 2.25", "C96": "H101 1.08, C95 1.42, C92 1.45, Fe81 1.95"}, "loewdin_charges_e": {"Si55": 0.02, "H79": 0.01, "Fe81": 0.76, "C92": -0.15, "C93": -0.18, "C94": -0.11, "C95": -0.24, "C96": -0.21, "mean of all atoms": 0.04}, "gap_eV": {"r²SCAN+rVV10": 1.63, "HSE06-D3(BJ)": 2.08}, "dipole_e_Å": 0.58}, {"state": "the path's end", "is": "a minimum", "energy_eV": 1.45, "lengths_Å": {"H79–C92": 1.22, "Fe81–Si55": 2.38, "Si55–H79": 2.77, "Fe81–C92": 2.28, "Fe81–C93": 3.14, "Fe81–C94": 3.05, "Fe81–C95": 2.23, "Fe81–C96": 1.93}, "bonded_neighbours_Å": {"Si55": "Fe81 2.38, Si42 2.42, Si47 2.43, Si54 2.45", "H79": "C92 1.22, Fe81 1.76", "Fe81": "H79 1.76, 8 C at 1.93 to 2.28, Si55 2.38", "C92": "H97 1.09, H79 1.22, C96 1.49, C93 1.50, Fe81 2.28", "C93": "H98 1.08, C94 1.35, C92 1.50", "C94": "H99 1.08, C93 1.35, C95 1.46", "C95": "H100 1.08, C96 1.42, C94 1.46, Fe81 2.23", "C96": "H101 1.08, C95 1.42, C92 1.49, Fe81 1.93"}, "loewdin_charges_e": {"Si55": -0.03, "H79": 0.12, "Fe81": 0.76, "C92": -0.21, "C93": -0.17, "C94": -0.11, "C95": -0.24, "C96": -0.2, "mean of all atoms": 0.04}, "gap_eV": {"r²SCAN+rVV10": 1.62, "HSE06-D3(BJ)": 2.08}, "dipole_e_Å": 0.65, "other_bonds_since_the_reactants": "H79–Fe81 formed"}, {"state": "the surface after the step", "is": "a minimum", "lengths_Å": {"Fe81–Si55": 2.31}, "stiff_vibrations_per_cm": [1566], "bonded_neighbours_Å": {"Si55": "Fe81 2.31, Si42 2.35, Si47 2.35, Si54 2.36", "Fe81": "H78 1.65, C85 2.05, C84 2.06, C86 2.09, C82 2.13, C83 2.14, Si55 2.31, Si54 2.40"}, "loewdin_charges_e": {"Si55": -0.14, "Fe81": 0.82, "mean of all atoms": 0.04}, "moments_muB": {"cell": 2.0, "Fe81": 1.83}, "gap_eV": {"r²SCAN+rVV10": 0.98, "HSE06-D3(BJ)": 1.75}, "band_edges_from_the_vacuum_eV": {"r²SCAN+rVV10": {"highest_filled": -4.38, "lowest_empty": -3.4}, "HSE06-D3(BJ)": {"highest_filled": -4.79, "lowest_empty": -3.04}}, "dipole_e_Å": 0.3, "other_bonds_since_the_reactants": "Si54–Fe81 and H78–Fe81 formed"}, {"state": "the leaving gas", "is": "a molecule of C₅H₆", "lengths_Å": {"H79–C92": 1.1}, "bonded_neighbours_Å": {"H79": "C92 1.10", "C92": "H97 1.10, H79 1.10, C96 1.50, C93 1.50", "C93": "H98 1.08, C94 1.35, C92 1.50", "C94": "H99 1.08, C93 1.35, C95 1.46", "C95": "H100 1.08, C96 1.35, C94 1.46", "C96": "H101 1.08, C95 1.35, C92 1.50"}, "loewdin_charges_e": {"H79": 0.23, "C92": -0.28, "C93": -0.14, "C94": -0.14, "C95": -0.14, "C96": -0.14, "mean of all atoms": 0.04}, "homo_lumo_gap_eV": {"r²SCAN+rVV10": 4.15, "HSE06-D3(BJ)": 5.0}}]}, "structures": {"about": "Positions in Å of the reacting groups and the atoms that hold them, with the vacuum along +z. The slab is periodic in its plane, so two bonded atoms may be printed a cell apart. The minima and saddles are r²SCAN+rVV10's.", "the path's start": "Si42 6.87 9.44 13.74; Si47 9.59 12.16 13.71; Si54 10.37 8.67 14.94; Si55 8.67 10.38 14.94; H79 8.32 10.78 16.33; Fe81 6.52 9.85 19.03; C82 5.76 11.65 19.61; C83 4.75 10.64 19.64; C84 4.63 10.09 18.32; C85 5.57 10.76 17.48; C86 6.27 11.72 18.28; H87 6.11 12.23 20.45; H88 4.20 10.32 20.51; H89 3.97 9.29 18.03; H90 5.74 10.56 16.44; H91 7.06 12.37 17.93; C92 7.98 9.43 20.38; C93 8.52 9.49 19.06; C94 7.85 8.52 18.27; C95 6.89 7.85 19.09; C96 6.97 8.42 20.40; H97 8.26 10.06 21.21; H98 9.28 10.17 18.72; H99 8.02 8.33 17.22; H100 6.20 7.08 18.77; H101 6.35 8.15 21.24", "saddle 1": "Si42 6.92 9.43 13.81; Si47 9.58 12.09 13.76; Si54 10.47 8.58 14.90; Si55 8.77 10.28 15.09; H79 9.00 10.87 16.54; Fe81 7.67 10.86 17.64; C82 7.11 12.67 18.37; C83 6.00 11.77 18.33; C84 5.80 11.36 16.98; C85 6.76 12.05 16.19; C86 7.58 12.84 17.05; H87 7.53 13.11 19.26; H88 5.42 11.43 19.18; H89 5.06 10.67 16.62; H90 6.84 11.99 15.12; H91 8.42 13.45 16.74; C92 9.13 10.28 19.18; C93 9.77 9.29 18.36; C94 8.80 8.42 17.90; C95 7.53 8.83 18.45; C96 7.78 9.86 19.39; H97 9.63 11.05 19.74; H98 10.80 9.32 18.05; H99 8.94 7.60 17.21; H100 6.61 8.27 18.36; H101 7.11 10.23 20.14", "saddle 2": "Si42 6.96 9.44 13.80; Si47 9.58 12.05 13.80; Si54 10.47 8.58 14.90; Si55 8.73 10.27 15.23; H79 9.51 11.07 17.21; Fe81 7.96 11.01 17.33; C82 7.25 12.78 18.16; C83 6.22 11.80 18.13; C84 6.02 11.41 16.78; C85 6.92 12.16 15.98; C86 7.69 13.00 16.83; H87 7.67 13.24 19.04; H88 5.70 11.40 18.98; H89 5.32 10.67 16.42; H90 6.96 12.15 14.90; H91 8.48 13.67 16.51; C92 9.67 10.52 18.69; C93 10.31 9.27 18.24; C94 9.31 8.40 17.97; C95 8.03 9.00 18.33; C96 8.31 10.18 19.06; H97 10.21 11.34 19.14; H98 11.35 9.18 17.98; H99 9.42 7.43 17.51; H100 7.10 8.44 18.38; H101 7.74 10.62 19.86", "the path's end": "Si42 6.96 9.44 13.80; Si47 9.57 12.05 13.80; Si54 10.46 8.59 14.90; Si55 8.72 10.28 15.23; H79 9.70 11.13 17.67; Fe81 7.98 11.04 17.36; C82 7.29 12.81 18.17; C83 6.26 11.83 18.15; C84 6.04 11.42 16.81; C85 6.93 12.17 16.00; C86 7.71 13.02 16.83; H87 7.71 13.28 19.04; H88 5.75 11.43 19.02; H89 5.34 10.67 16.47; H90 6.96 12.15 14.92; H91 8.49 13.69 16.49; C92 9.73 10.53 18.73; C93 10.35 9.22 18.33; C94 9.33 8.39 18.01; C95 8.05 9.02 18.31; C96 8.32 10.19 19.05; H97 10.26 11.22 19.38; H98 11.40 9.09 18.12; H99 9.43 7.41 17.57; H100 7.11 8.48 18.34; H101 7.77 10.58 19.90"}, "notes_on_the_results": {"doubts": ["The total spin changes between the path's end and the products apart. The crossing between the spin states wasn't calculated, and may lie higher or slow the step.", "The single point of the surface after the step, whose energy is the one used, lies 0.24 eV below the run that made its structure, so the two are probably in different electronic states.", "The program warned of the electronic state or energy of the surface after the step (changed spin)."]}, "run_times": ["search for the step's paths with the learned potential PET-MAD and D3(BJ) (101 atoms): 5,678 s on 16 vCPUs (AMD EPYC).", "first guesses at the step's saddles with the learned potential PET-MAD and D3(BJ) (101 atoms): 498 s on 16 vCPUs (AMD EPYC).", "searches for saddles and their ends with a learned potential, and not DFT, 3 runs (101 atoms): 51 to 473 s each on one shared H100.", "turning groups about their bonds, with no energies: 3 s on 4 vCPUs (AMD EPYC).", "relaxations with a learned potential, and not DFT, 2 runs (90 to 101 atoms): 31 to 34 s each on one shared H100.", "checks of the proposed structures with the learned potential PET-MAD and D3(BJ), 2 runs (101 atoms): 90 to 632 s each on 8 vCPUs (AMD EPYC).", "r²SCAN+rVV10 relaxation in our DFT code, with the learned potential PET-MAD choosing the steps, 12 runs (80 to 101 atoms): 26 to 2,175 s each on 16 vCPUs (AMD EPYC, Intel Xeon).", "r²SCAN+rVV10 single point in our DFT code, with a search for lower electronic states, 17 runs (80 to 101 atoms): 51 to 576 s each on 16 vCPUs (AMD EPYC, Intel Xeon).", "r²SCAN+rVV10 relaxation of a molecule in our DFT code, with the learned potential PET-MAD choosing the steps, 3 runs (11 to 21 atoms): 17 to 101 s each on 8 vCPUs (AMD EPYC, Intel Xeon).", "r²SCAN+rVV10 single point of a molecule in our DFT code, with a search for lower electronic states, 3 runs (11 to 21 atoms): 32 to 102 s each on 8 vCPUs (AMD EPYC, AMD EPYC 9755).", "r²SCAN+rVV10 search for saddles and their ends in our DFT code, with the learned potential PET-MAD choosing the steps, 3 runs (101 atoms): 581 to 1,689 s each on 16 vCPUs (AMD EPYC, Intel Xeon).", "search for the lowest product with the learned potential PET-MAD and D3(BJ) (101 atoms): 451 s on 16 vCPUs (AMD EPYC).", "rev-vdW-DF2 single point of a molecule in our DFT code, with a search for lower electronic states, 2 runs (11 to 21 atoms): 20 to 42 s each on 8 vCPUs (AMD EPYC, AMD EPYC 9755).", "RPBE single point of a molecule in our DFT code, with a search for lower electronic states, 2 runs (11 to 21 atoms): 14 to 16 s each on 8 vCPUs (AMD EPYC).", "HSE06-D3(BJ) single point of a molecule in our DFT code, with a search for lower electronic states (21 atoms): 27 s on one H100.", "HSE06-D3(BJ) single point of a molecule in our DFT code, with a search for lower electronic states (11 atoms): 30 s on 8 vCPUs (AMD EPYC).", "rev-vdW-DF2 single point in our DFT code, with a search for lower electronic states, 2 runs (80 to 101 atoms): 31 to 159 s each on 16 vCPUs (AMD EPYC, Intel Xeon).", "RPBE single point in our DFT code, with a search for lower electronic states, 2 runs (80 to 101 atoms): 25 to 121 s each on 16 vCPUs (AMD EPYC, Intel Xeon).", "HSE06-D3(BJ) single point in our DFT code, with a search for lower electronic states (80 atoms): 15 s on one H200.", "rev-vdW-DF2 single points on 5 structures in our DFT code, with a search for lower electronic states (101 atoms): 982 s on 16 vCPUs (Intel Xeon).", "RPBE single points on 5 structures in our DFT code, with a search for lower electronic states (101 atoms): 766 s on 16 vCPUs (Intel Xeon Platinum 8259CL).", "HSE06-D3(BJ) single points on 5 structures in our DFT code, with a search for lower electronic states (101 atoms): 205 s on one H100.", "r²SCAN+rVV10 force constants by finite differences in our DFT code, 7 runs (80 to 101 atoms): 186 to 2,373 s each on 16 vCPUs (AMD EPYC, AMD EPYC 9755, Intel Xeon).", "r²SCAN+rVV10 force constants by finite differences in our DFT code, 2 runs (11 to 21 atoms): 265 to 317 s each on 8 vCPUs (AMD EPYC).", "HSE06-D3(BJ) single point in our DFT code, with a search for lower electronic states (101 atoms): 43 s on one H100.", "ωB97M-V single point in our DFT code, with a search for lower electronic states (101 atoms): 144 s on one H100.", "single points of a molecule or a capped cluster in HSE06-D3(BJ), ωB97M-V, r²SCAN+rVV10, in a triple-zeta basis, in our DFT code, 3 runs (11 to 23 atoms): 6 to 47 s each on 8 vCPUs (AMD EPYC, AMD EPYC 9755).", "single points of a molecule or a capped cluster in HSE06-D3(BJ), ωB97M-V, r²SCAN+rVV10, in a triple-zeta basis, in our DFT code, 5 runs (44 atoms): 78 to 342 s each on 16 vCPUs (AMD EPYC, Intel Xeon)."]}